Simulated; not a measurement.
{"formula": "Ti2Mn3Co", "space_group": "R-3m", "property": "magnetic ground state among collinear orders", "method": {"name": "r²SCAN", "program": "dft", "known_error": "On metals of V to Ni other than oxides and halides in our tests, it told rightly whether a magnet has a net moment or is an antiferromagnet in 82 of 96, made strong magnets' net moments 14% too large on average, and gave moments to 13 of 22 that have no magnetic order. Its competing phases and elements may have used any of our builds. Put on one zero, their energies agreed within 0.13 meV per atom in nine of ten, but about one magnetic run in fifty ended in another state."}, "notes": ["The moments are spins alone, and a site's is that within a sphere whose radius is about 0.4 of its atom's shortest bond.", "Moments that are too large can reverse the polarisation's sign, as they do in iron.", "r²SCAN puts the magnetic metals Cr, Fe and Co too low in energy beside many of their compounds, so one that has been made can seem unstable, most of all where that element is among its competing phases.", "In our tests r²SCAN made most magnetic metals' net moments too large, a few by over half. A weak moment can be several times too large, and even a large one may not be real.", "r²SCAN's large moments on Mn made several metals' volumes over 5% too large in our tests."], "caution": "Some of these results are doubtful; see the notes after them.", "values": {"magnetic_order": "ferrimagnetic", "kind_of_order_is_decided_in_this_method": true, "net_moment_μB_per_formula_unit": 7.31, "magnetisation_T": 1.0, "site_moments_μB": {"Ti": -1.24, "Mn": 3.03, "Co": 1.49}, "spin_polarisation_at_fermi_level_percent": -30, "list_of_orders": [{"order": "the ground state's order (spins opposed in none of the Co–Mn pairs at 2.42 Å and all of the Mn–Ti pairs at 2.82 Å)", "energy_meV_per_magnetic_atom": 0}, {"order": "spins opposed in 1/3 of the Co–Mn pairs at 2.42 Å and 2/3 of the Mn–Ti pairs at 2.82 Å (0.6 μB on Ti and 0.8 μB on Co)", "energy_meV_per_magnetic_atom": 72}, {"order": "spins opposed in half of the Co–Mn pairs at 2.42 Å and 1/3 of the Mn–Ti pairs at 2.82 Å (0.2 μB on only half of the Ti and 0.9 μB on Co)", "energy_meV_per_magnetic_atom": 119}]}, "structure": {"cell": {"a": 5.04, "c": 11.57}, "sites": [["Ti", "6c", 0, 0, 0.3756], ["Mn", "9d", 0.5, 0, 0.5], ["Co", "3a", 0, 0, 0]], "relaxed_in": "r²SCAN", "starting_structure": "a calculated one from the Alexandria database"}, "ground_state": {"method": "r²SCAN", "program": "dft", "energy_above_hull_meV_per_atom": 34}, "notes_on_the_results": {"notes": ["By their coarse meshes of k-points, the list's energies can be several meV off.", "The polarisation is averaged over about 0.1 eV, and is negative since it favours the minority spin.", "Spins are parallel out to 2.52 Å, and opposed in all of the Mn–Ti pairs at 2.82 Å and in none of the Ti–Ti pairs at 2.88 Å.", "This is the lowest state found from 21 collinear starts. The list's distances and energies, per Ti or Mn or Co atom, are from rougher runs with fewer k-points, on the structure relaxed from parallel spins. Some spins of a parallel start turned over by themselves, so there is no relaxed parallel state to compare with. The list leaves out further states, from +153 up."]}}